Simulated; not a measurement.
{"property": "capture of carriers at a defect's level", "host": "bixbyite Y₂O₃", "formula": "Y2O3", "space_group": "Ia-3", "defect": "Sb on a site of Y", "symbol": "Sb_Y", "level": "(0/-1)", "lies_on": "site 1 of Y's 2 kinds (6 O at a mean 2.28 Å in the crystal)", "method": "Every value is calculated by DFT, and not measured, in our plane-wave PAW DFT code. Each is under its method's name: the screened hybrid HSE06; DD-r²SCAN, which is r²SCAN with a share of 1/ε∞ = 0.267 of unscreened exact exchange; the middle-range hybrid HISS; or plain r²SCAN, whose gap is too narrow. The cell has 160 sites, on r²SCAN's lattice, with one mean-value k-point and smooth cutoffs centred on 510 eV (HSE06 and HISS) and 540 eV (DD-r²SCAN and r²SCAN). Each charge's start came from a search of many sites, shapes and spins in r²SCAN and HSE06. HSE06 relaxed those starts. To find two states that a downhill path joins, one charge's structure is then given the other charge and relaxed. Each method relaxed both states at those spins, and followed each along the line through the minima, with closed shells kept unpolarised. Lower electronic states were searched for at both minima's structures, and not at the other points. The points take a looser SCF tolerance than the default, which moved a test's energy by under 0.2 meV. Where the carrier leaves its orbital on the defect, the difference of the two curves is extended as a straight line. Levels have Kumagai and Oba's correction (Phys. Rev. B 89, 195205), and count from that method's own band edges. The ions beyond the cell are added, as a second vibration that a point charge displaces, to the relaxation energies, Huang–Rhys factors, light, barriers and cross-sections. Cross-sections follow Alkauskas, Yan and Van de Walle (Phys. Rev. B 90, 075202), on each method's anharmonic curves. All take HSE06's electron–phonon coupling with the bands within 26 meV of the edge, uncorrected for the cell's charge, and a point charge's Sommerfeld factor at HSE06's harmonic mean mass. That analysis is by our own code. There is no spin–orbit coupling, dispersion term, vibrational entropy or narrowing of the gap by vibrations.", "lab_check": {"result": "This kind missed most of the marks that were set before it was compared with measurements. Only its levels passed. The figures are HSE06's, mostly for Si, Ge and GaN, and no gate oxide or silicon nitride was checked.", "levels": "Passed in HSE06 and DD-r²SCAN, and missed in the other two. 55 of 57 were found, and missed by 0.13 eV on average (10% of the gap), and by up to 0.67. DD-r²SCAN's missed by 0.13, HISS's by 0.18 and r²SCAN's by 0.28. Differences within a host missed by 0.14 eV, which is 90% of their mean size, though those over 0.2 eV had the right sign in 93% of pairs. The only three in oxides (Ga₂O₃ and ZnO) were all about 0.4 eV too shallow (34 to 71% of their depth). HSE06's gaps of GaN and AlN are 8% too narrow, and the other hybrids' 5 to 16% too wide. Oxides' gaps may be further off.", "relaxation_energies": "Missed. 20 were too large by 0.17 eV on average (53% of the measured mean), as an offset and not a factor, and the other hybrids' were larger still. In GaN about 0.07 eV of that comes from how the measured ones are defined. Changes within a host were good to 28%, and those over 0.1 eV had the right sign in 96% of pairs. Ten phonon energies were 37% too low, largely as they leave out the ions beyond the cell.", "light": "Missed. All 16 energies were too low, by 0.45 eV on average (17%; DD-r²SCAN's missed by 12% and HISS's by 11%) and by up to 1.3 in ZnO, though changes over 0.2 eV within a host all had the right sign. Ten widths in GaN were within 11% on average, but their order was unreliable.", "cross_sections": "Missed badly. 30 of 44 got a value. The 16 that release under three times their relaxation energy were off by a median factor of 10, and by up to 10⁵. The other 14 were off by a median factor of about 6,000, and by up to 10¹⁰ or more, nearly all too low, as were all 7 at attractive centres.", "barriers": "Missed. The cross-sections' own had a value for only 11, which missed by 0.02 eV on average, or as much as their size. Of the 16 classical barriers on the curves, 8 were under 0.1 eV, and the rest were 0.12 to 2.3 eV. So a high barrier or a small cross-section here doesn't show that the real capture is slow."}, "known_error": "A random sample, of 69 levels of 25 defects, was repeated in HSE06 in a cell about twice as large, at one k-point. In gaps over 2 eV the levels moved by 0.3% of the gap on average, the relaxation energies by 1.5% of their mean and the barriers by 5% of theirs. In narrower gaps those were 1.3%, 7% and 27%, the last mostly in a few cases. Cross-sections typically moved under twofold, but at worst by over 10⁵ (in Ge). By the later, fuller set of those repeats, about one in nine distances between the minima, and one in seven Huang–Rhys factors, moved by 10% or more. Searching 26 crossings in all coordinates changed their barriers by about 20% of their mean, and lowered 5 by over 0.1 eV. In a small cell, VASP's HSE06 repeated 172 sums of the two relaxation energies to 0.3% of their mean in the wider gaps, and to 0.5% in the narrower. In one more it ended in another electronic state, and was 55% higher. A barrier that rests on an extended curve is rough. Searching 47 defects again, with three times the random moves, found a state that was over 0.1 eV lower at 5 of their 154 stable charges (3%), all in oxides.", "definitions": "Q is the mass-weighted distance along the straight line from the higher charge's minimum (x = 0) to the lower's (x = 1). A charge's relaxation energy is its energy at the other's structure above its own minimum. Its phonon energy is from the cell's curvature along Q about that minimum, and its Huang–Rhys factor counts the phonons in its relaxation. A barrier on the curves is the least classical energy at which the two states meet, with the carrier at its band's edge. Tunnelling or a crossing off the line can make a real activation energy far lower, and a repulsive centre's field adds to it. Marcus's is (released − λ)²/4λ, for the mean relaxation energy λ, where the two are within twofold. A capture is inverted if it releases more than the final charge's relaxation energy. Light's energies are vertical ones, between the level and that band's edge. They're given where they lie in the gap and both charges keep the carrier on the defect, and don't show that it glows. A width is at half height, for a Gaussian. It takes one vibration along the line for all those in the cell, and so is narrower than they would give wherever soft and stiff ones both take part. A cross-section is for direct capture by many phonons alone, into one final structure, and is the coefficient over √(3kT/m), with the density-of-states mass. It leaves out capture through excited or hydrogen-like states, other vibrations, Auger capture and light, so a real one can be far larger. The carrier is taken to be in its band, though many oxides trap holes by themselves. A host's atom between the sites, with an empty site beside it, has sometimes just swung aside by about 1 Å, with its bonds whole. A small v is a vacancy.", "notes_with_values_in_HSE06_unless_they_name_another_method": ["In this host HSE06 traps a hole with no defect, about 0.13 eV from its band's edge. So a defect binds one only by as much as its level is deeper than that.", "Some of these results are doubtful; see the notes after them."], "band_gap_eV": {"HSE06": 5.66, "DD-r²SCAN": 6.82, "HISS": 6.42, "r²SCAN": 4.67}, "level_above_valence_band_eV": {"HSE06": 4.85, "DD-r²SCAN": 5.59, "HISS": 5.55, "r²SCAN": 4.08}, "distance_between_the_minima_u½Å": {"HSE06": 6.11, "DD-r²SCAN": 6.49, "HISS": 6.32, "r²SCAN": 6.33}, "longest_move_of_an_atom_Å": {"HSE06": 0.49, "DD-r²SCAN": 0.52, "HISS": 0.51, "r²SCAN": 0.51}, "part_of_each_relaxation_energy_from_ions_beyond_the_cell_eV": 0.29, "states": [{"charge": 0, "net_spin_μB": 0, "structure_in_HSE06": "One Sb lies on a 6-fold site of Y, with 6 O at 2.12 to 2.54 Å.", "relaxation_energy_eV": {"HSE06": 1.82, "DD-r²SCAN": 2.07, "HISS": 2.07, "r²SCAN": 1.72}, "phonon_energy_meV": {"HSE06": 21, "DD-r²SCAN": 22, "HISS": 22, "r²SCAN": 20}, "Huang_Rhys_factor": {"HSE06": 77.0, "DD-r²SCAN": 86.0, "HISS": 84.0, "r²SCAN": 77.0}}, {"charge": -1, "net_spin_μB": 1, "structure_in_HSE06": "One Sb lies 0.45 Å from a 6-fold site of Y, with 6 O at 2.25 to 2.74 Å.", "relaxation_is_a_rough_one_from_an_extended_curve_in": "HSE06, DD-r²SCAN, HISS and r²SCAN", "relaxation_energy_eV": {"HSE06": 1.81, "DD-r²SCAN": 2.09, "HISS": 2.09, "r²SCAN": 1.66}, "phonon_energy_meV": {"HSE06": 21, "DD-r²SCAN": 21, "HISS": 21, "r²SCAN": 19}, "Huang_Rhys_factor": {"HSE06": 77.0, "DD-r²SCAN": 91.0, "HISS": 88.0, "r²SCAN": 75.0}}], "electron_capture": {"reaction": "Sb_Y(0) + e⁻ → Sb_Y(-1)", "centre": "neutral", "energy_released_eV": {"HSE06": 0.81, "DD-r²SCAN": 1.23, "HISS": 0.87, "r²SCAN": 0.59}, "barrier_rests_on_an_extended_curve_in": "HSE06, DD-r²SCAN, HISS and r²SCAN", "Marcus's_barrier_eV": {"HSE06": 0.14, "DD-r²SCAN": 0.09, "HISS": 0.18, "r²SCAN": 0.18}, "absorbed_light_that_frees_the_carrier_eV": {"HSE06": 2.63, "DD-r²SCAN": 3.3, "HISS": 2.94, "r²SCAN": 2.31}, "doubts_on_the_cross_section": "The coupling along the line is very weak, as it is where symmetry forbids it, so other vibrations, or a band just past the edge, may carry the capture.", "direct_multiphonon_cross_section_at_300_K_cm²": {"HSE06": 3.9e-19, "DD-r²SCAN": 3.7e-18, "HISS": 6.5e-20, "r²SCAN": 7.2e-20}, "its_range_among_the_hybrids_in_decades": 1.8, "in_HSE06": {"coupling_eV_per_u½Å": 0.0018, "coupling_taken_at": "Sb_Y(-1)", "Sommerfeld_factor_at_300_K": 1.0, "coefficient_at_300_K_cm³_per_s": 6.3e-12, "cross_section_cm²": {"150 K": 1.1e-20, "450 K": 1.6e-18}, "its_activation_energy_near_300_K_eV": 0.11}}, "hole_capture": {"reaction": "Sb_Y(-1) + h⁺ → Sb_Y(0)", "centre": "attractive", "energy_released_eV": {"HSE06": 4.85, "DD-r²SCAN": 5.59, "HISS": 5.55, "r²SCAN": 4.08}, "barrier_on_the_curves_eV": {"HSE06": "over 2.5", "DD-r²SCAN": "over 2.5", "HISS": "over 2.5"}, "Marcus's_barrier_eV": {"HSE06": 1.27, "DD-r²SCAN": 1.48, "HISS": 1.45, "r²SCAN": 0.84}, "emitted_light_eV": {"HSE06": 3.03, "DD-r²SCAN": 3.52, "HISS": 3.48, "r²SCAN": 2.36}, "its_width_at_0_K_eV": {"HSE06": 0.48, "DD-r²SCAN": 0.5, "HISS": 0.5, "r²SCAN": 0.47}, "doubts_on_the_cross_section": "An attractive centre often captures much faster through its hydrogen-like states.", "direct_multiphonon_cross_section_at_300_K_cm²": {"HSE06": "under 1e-24", "DD-r²SCAN": "under 1e-24", "HISS": "under 1e-24", "r²SCAN": "under 1e-24"}, "in_HSE06": {"coupling_eV_per_u½Å": 0.0085, "coupling_taken_at": "Sb_Y(-1)", "Sommerfeld_factor_at_300_K": 20.0}}, "agreement_between_methods": {"the_level_lies": {"in the gap's upper half": "HSE06, DD-r²SCAN, HISS and r²SCAN"}, "the_lower_barrier_on_the_curves_is": {"the electron's": "HSE06, DD-r²SCAN, HISS and r²SCAN"}, "the_electron's_capture_is": {"not inverted": "HSE06, DD-r²SCAN, HISS and r²SCAN"}, "the_hole's_capture_is": {"inverted": "HSE06, DD-r²SCAN, HISS and r²SCAN"}, "range_of_λ_among_the_hybrids_as_percent_of_its_mean": 13}, "atoms_in_HSE06": {"orbital_that_takes_the_carrier": "By Löwdin's projections at x = 0.4 and one k-point, which can make like atoms differ, it has 46% on Sb1 (mostly p), 6% on O2 (mostly p), 6% on O1 (mostly p) and 6% on O3 (mostly p), and 2% on the half of the atoms that is furthest from the defect.", "bonds_and_near_distances_that_change_most_Å_from_0_to_-1": ["O4–Sb1 2.537 → 2.742", "O6–Sb1 2.539 → 2.743", "O5–Sb1 2.537 → 2.741", "Y2–O2 2.375 → 2.229", "O3–Y3 2.374 → 2.229", "Y1–O1 2.375 → 2.230"], "columns": "atom | place at x = 0, in Å from the defect's middle | move to x = 1, in Å | moments at x = 0 and 1, in μB | Bader charges likewise", "nearest_atoms": ["Sb1 | 0.00 0.00 0.00 | -0.28 -0.28 -0.28 | 0.00 0.49 | 1.95 1.35", "O1 | -1.41 -1.31 0.90 | -0.17 -0.13 0.25 | 0.00 0.05 | -1.44 -1.44", "O2 | -1.31 0.90 -1.41 | -0.13 0.25 -0.17 | 0.00 0.05 | -1.44 -1.44", "O3 | 0.90 -1.41 -1.31 | 0.25 -0.17 -0.13 | 0.00 0.05 | -1.44 -1.44", "O4 | 1.48 -1.27 1.63 | -0.03 0.00 -0.03 | 0.00 0.03 | -1.45 -1.45", "O5 | -1.27 1.63 1.48 | 0.00 -0.03 -0.03 | 0.00 0.03 | -1.45 -1.45", "O6 | 1.63 1.48 -1.27 | -0.03 -0.03 0.00 | 0.00 0.03 | -1.45 -1.45", "Y1 | -2.34 0.02 2.63 | 0.00 0.00 0.02 | 0.00 0.01 | 2.23 2.23", "Y2 | 0.02 2.63 -2.34 | 0.00 0.02 -0.01 | 0.00 0.01 | 2.23 2.23", "Y3 | 2.63 -2.34 0.02 | 0.02 -0.01 0.00 | 0.00 0.01 | 2.23 2.23"]}, "curves_in_HSE06": {"columns": "x | Q in u½Å | the cell's energy in eV above its own minimum, of Sb_Y(0) | of Sb_Y(-1). Brackets mark a point that the curve leaves out, as one charge's electrons are changing their state there or before it, and a dash one that wasn't obtained.", "points": ["-1.05 | -6.41 | 2.616 | (3.650)", "-0.79 | -4.82 | 1.417 | (2.465)", "-0.53 | -3.27 | 0.619 | (1.681)", "-0.28 | -1.70 | 0.160 | (1.232)", "0.00 | 0.00 | 0.000 | (1.040)", "0.20 | 1.22 | 0.074 | (0.901)", "0.40 | 2.44 | 0.281 | 0.596", "0.60 | 3.67 | 0.602 | 0.286", "0.80 | 4.89 | 1.021 | 0.075", "1.00 | 6.11 | 1.529 | 0.000", "1.28 | 7.80 | 2.378 | 0.149", "1.55 | 9.48 | 3.410 | 0.604", "1.84 | 11.23 | 4.678 | 1.396", "2.15 | 13.10 | 6.253 | 2.582"]}, "host_crystal": {"primitive_cell_Å": ["5.3045 5.3045 5.3045", "5.3045 -5.3045 -5.3045", "-5.3045 5.3045 -5.3045"], "supercell_matrix": [[-1, 1, 0], [0, -1, 1], [1, 2, 1]], "nearest_image_Å": 15, "means_over_directions_in_r²SCAN": {"optical_permittivity": 3.75, "static_permittivity": 12.8, "mean_longitudinal_optical_phonon_meV": 74}, "masses_of_one_band_and_valley_in_HSE06": {"electron": {"density_of_states": 0.52, "harmonic_mean": 0.52}, "hole": {"density_of_states": 2.9, "harmonic_mean": 2.5}}}, "notes_on_the_results": {"notes_with_values_in_HSE06_unless_they_name_another_method": ["This Sb_Y(-1) lies 0.13 eV above the lowest that was found at that charge, which lies on site 2 of Y's 2 kinds (6 O at a mean 2.28 Å in the crystal). The level between the two charges' lowest states, which needs a change of site, is at 4.73 eV from the valence band's edge.", "Sb_Y(-1) is never the lowest charge (a negative U), by at least 0.26 eV: 0 and -2 are equal at 4.47 eV from the valence band's edge, though their lowest states and its own aren't all on one kind of site.", "In HSE06, DD-r²SCAN and HISS the carrier changes its orbital on the defect between the minima. The curves keep to one orbital, so barriers beyond that change are less sure."]}, "run_times": ["HSE06 relaxation and search for lower electronic states in our DFT code, 4 runs (160 atoms): 28 to 36 s each on one H100.", "HSE06 in our DFT code: both charges' relaxations, the points of both curves, and the searches for lower electronic states (160 atoms): 256 s on one H100.", "HSE06 relaxation of the perfect supercell, and band edges in the primitive cell, in our DFT code (160 atoms): 20 s on one H200.", "HSE06 electron–phonon couplings with the band edges in our DFT code (160 atoms): 275 s on one H100.", "DD-r²SCAN in our DFT code: both charges' relaxations, the points of both curves, and the searches for lower electronic states (160 atoms): 405 s on one H100.", "DD-r²SCAN relaxation of the perfect supercell, and band edges in the primitive cell, in our DFT code (160 atoms): 20 s on one H200.", "HISS in our DFT code: both charges' relaxations, the points of both curves, and the searches for lower electronic states (160 atoms): 299 s on one H100.", "HISS relaxation of the perfect supercell, and band edges in the primitive cell, in our DFT code (160 atoms): 37 s on one H200.", "r²SCAN in our DFT code: both charges' relaxations, the points of both curves, and the searches for lower electronic states (160 atoms): 1,538 s on 32 vCPUs (AMD EPYC 9755).", "r²SCAN relaxation of the perfect supercell, and band edges in the primitive cell, in our DFT code (160 atoms): 18 s on 32 vCPUs (AMD EPYC)."]}